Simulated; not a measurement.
{"formula": "Ti5TaO12", "space_group": "C2/m", "property": "effective masses", "method": {"name": "r²SCAN+U without spin–orbit coupling or phonons, as the bare bands' conductivity masses, averaged over each edge's carriers at 300 K", "program": "The DFT code and BoltzTraP2 26.3.1", "known_error": "Our tests don't cover masses that fail their checks, or that are from a gap under 0.1 eV."}, "notes": ["Values are capped at 50 mₑ. A heavier mass is only rough, and the interpolation's noise can make it far too light.", "The calculated cell is nearly 3 copies of a smaller one. That folds the bands, so the next band can be the same one, brought from another wavevector.", "These masses can depend strongly on the U, and with the same U two codes differed by a quarter in one of our tests. Real carriers in such a crystal may hop as small polarons, which are left out.", "The remaining notes are on the crystal's structure and ground state.", "The ground state's two gaps alone don't show whether spin–orbit coupling has inverted the bands.", "r²SCAN+U can choose the wrong magnetic order, or give one to a crystal that really has none.", "A U can give moments to a compound with one d electron that really has none, as it does the metal SrVO₃, and VO₂, whose ions really pair."], "caution": "Some of these results are doubtful; see the notes after them.", "structure": {"cell": {"a": 8.862, "b": 6.589, "c": 7.2, "beta": 113.13}, "sites": [["Ti", "2a", 0, 0, 0], ["Ti", "4i", 0.3377, 0, 0.328], ["Ti", "4i", 0.3433, 0, 0.8424], ["Ta", "2c", 0, 0, 0.5], ["O", "4g", 0, 0.2956, 0], ["O", "4i", 0.1024, 0, 0.2969], ["O", "4i", 0.2327, 0, 0.0382], ["O", "4i", 0.4357, 0, 0.6301], ["O", "8j", 0.1645, 0.1989, 0.6646]], "relaxed_in": "r²SCAN+U (U = 1.4 eV on Ti)", "starting_structure": "a guess, made by putting other elements into another crystal's structure, and relaxing or resizing it with learned potentials"}, "values": {"electron_mass_mₑ": null, "hole_mass_mₑ": null}, "ground_state": {"method": "r²SCAN+U", "program": "dft", "energy_above_hull_meV_per_atom": 10, "magnetic_order": "ferromagnetic", "kind_of_order_is_decided_in_this_method": false}, "notes_on_the_results": {"notes": ["Carrier masses, by BoltzTraP2 on the DFT code's bands in r²SCAN+U without spin–orbit coupling, whose gap is 0.09 eV. They are averaged over the carriers in all of a band edge's valleys at 300 K, with one relaxation time. The figures in these notes are only a guide, and aren't given as values.", "Electrons: 0.82 mₑ at 25° from c, 1.01 at 25° from the normal to the bc plane and 2.60 along b, with a harmonic mean of 1.16. Their density-of-states mass, that of one band with both spins which would hold as many carriers as all their valleys do, is 1.16 mₑ. At the edge's own wavevector, the next band of its spin lies 0.42 eV higher. Among the states within 0.1 eV of the edge, that vertical distance falls to about 0.17 eV. The other spin's edge lies about 0.05 eV higher.", "Holes: 0.99 mₑ along b, 1.34 at 25° from the normal to the bc plane and 100 at 25° from c, with a harmonic mean of 1.70. Their density-of-states mass, that of one band with both spins which would hold as many carriers as all their valleys do, is 3.14 mₑ. At the edge's own wavevector, the next band of its spin lies 3.05 eV lower. Among the states within 0.1 eV of the edge, that vertical distance falls to about 2.70 eV. The other spin's edge lies about 2.42 eV lower.", "With a gap under 0.1 eV the masses are unsure, since a slight error in the levels could close it, or change a light mass greatly.", "The remaining notes are on the crystal's structure and ground state.", "The magnetic order is undecided, since the lowest states are too close to rank with confidence.", "The gap depends on the order: in r²SCAN+U and on the same k-points, another state, with opposed spins and no net moment, has a gap that is 0.12 eV wider."]}, "run_times": {"this_property": ["r²SCAN+U single point with band energies, 6 runs (18 atoms, 486 k-points, spin-polarised): from 40 s (bands at 84 k-points) to 85 s (bands at 253 k-points) on 16 vCPUs, summing to 6.4 min.", "BoltzTraP2, band interpolation and Boltzmann transport (18 atoms, 8 bands, 582 irreducible k-points): 12 s on 4 vCPUs (AMD EPYC).", "Together these used 1.7 vCPU-hours."]}}